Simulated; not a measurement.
{"formula": "Nb4RuIr3", "space_group": "Pmmm", "property": "electric field gradients and quadrupole couplings", "method": {"name": "r²SCAN", "program": "dft", "known_error": "These runs use's own PAW data, which differ from the ground state's."}, "notes": ["The gradients are for atoms at rest. Vzz is the tensor's principal value of largest size. A coupling is the size of eQVzz/h, for the isotope's tabulated quadrupole moment Q (Stone, IAEA, INDC(NDS)-0833, 2021). A site's number counts its element's sites in the structure's order.", "Spin–orbit coupling is left out, which can move the gradients at and beside Ir. In our tests it moved some heavy elements' by next to nothing, and Bi's in Bi₂Se₃ by over half."], "caution": "Some of these results are doubtful; see the notes after them.", "values": {"sites": {"Nb1": {"Vzz_1e21_V_per_m2": 1.09, "asymmetry": 0.15, "isotope": "93Nb", "quadrupole_coupling_size_MHz": 8.47, "highest_NQR_line_MHz": 1.41}, "Nb2": {"Vzz_1e21_V_per_m2": -0.86, "asymmetry": 0.52, "isotope": "93Nb", "quadrupole_coupling_size_MHz": 6.62, "highest_NQR_line_MHz": 1.08}, "Nb3": {"Vzz_1e21_V_per_m2": 0.86, "asymmetry": 0.58, "isotope": "93Nb", "quadrupole_coupling_size_MHz": 6.66, "highest_NQR_line_MHz": 1.08}, "Ru": {"Vzz_1e21_V_per_m2": 5.87, "asymmetry": 0.04, "isotope": "101Ru", "quadrupole_coupling_size_MHz": 65.3, "highest_NQR_line_MHz": 19.6}, "Ir1": {"Vzz_1e21_V_per_m2": 7.06, "asymmetry": 0.0, "Vzz_axis": "along a", "isotope": "191Ir", "quadrupole_coupling_size_MHz": 139, "highest_NQR_line_MHz": 69.6}, "Ir2": {"Vzz_1e21_V_per_m2": 9.23, "asymmetry": 0.02, "Vzz_axis": "along a", "isotope": "191Ir", "quadrupole_coupling_size_MHz": 182, "highest_NQR_line_MHz": 91.0}}}, "structure": {"cell": {"a": 3.801, "b": 4.082, "c": 8.165}, "sites": [["Nb", "1a", 0, 0, 0], ["Nb", "1c", 0, 0, 0.5], ["Nb", "2r", 0, 0.5, 0.2493], ["Ru", "1f", 0.5, 0.5, 0], ["Ir", "1h", 0.5, 0.5, 0.5], ["Ir", "2s", 0.5, 0, 0.2524]], "relaxed_in": "r²SCAN", "starting_structure": "a calculated one from the Alexandria database"}, "ground_state": {"method": "r²SCAN", "program": "dft", "energy_above_hull_meV_per_atom": 60, "magnetic_order": "none"}, "notes_on_the_results": {"notes": ["At Ir1, a coarser mesh of k-points changes the gradient by 8%.", "By Löwdin's projections in the DFT code, Ir1's d orbitals hold 7.91 electrons, and dxy + dx²−y² − (dxz + dyz)/2 − dz² is 0.00, with z along the axis of Vzz; Ir2's d orbitals hold 7.91 electrons, and dxy + dx²−y² − (dxz + dyz)/2 − dz² is 0.00, with z along the axis of Vzz. These counts move charge from anions to cations, so they compare only between sites with like neighbours, and to about 0.03 electron. A positive imbalance makes Vzz more positive, but uneven p orbitals, which aren't counted, often outweigh it.", "The gradient at Ir1 and Ir2 is less sure than the known error says.", "At Nb1, Nb2, Nb3 and Ru, a coarser mesh of k-points may change the gradient by up to a quarter, or by 0.04 × 10²¹ V/m² where it is small."]}, "run_times": {"this_property": ["r²SCAN single point with electric field gradients (8 atoms, 2,940 k-points): 78 s on 4 vCPUs (Intel Xeon).", "r²SCAN single point with electric field gradients on a coarser k-mesh as a check (8 atoms, 1,440 k-points): 29 s on 4 vCPUs (AMD EPYC).", "r²SCAN single point (8 atoms, 700 k-points): 26 s on 4 vCPUs (AMD EPYC).", "Together these used 8.9 vCPU-minutes."]}}